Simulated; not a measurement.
{"formula": "Zn2Ga8Sn", "space_group": "Cmmm", "property": "optical response and colour of a metal", "method": {"name": "r²SCAN", "program": "dft", "known_error": "In our tests on 21 metals, its reflectance near 633 nm missed the measured one by 4 percentage points in the median, but by 19 to 28 in copper, TiN and AuAl₂, and in an earlier test by 38 in VN."}, "notes": ["The spectrum is that of independent particles, without local fields or spin–orbit coupling. The free electrons' damping isn't calculated, but taken as 0.1 eV. The transitions between bands are smeared by 0.1 eV, and their lifetimes, which would smooth peaks and dips, are left out.", "A reflectance is a flat surface's at normal incidence, and the colour is that of its mirror reflection in daylight. They and ε are means over polarisations. The film is free-standing and has that mean ε, and the sunlight is AM1.5G. The sphere is far smaller than the wavelength, and a value for a range is a mean over photon energy. The dip is the lowest clear local minimum from 390 to 750 nm, and its place is only rough.", "The lowest plasmon is taken as the first energy at which ε₁ rises through zero with an ε₂ under 2, or under 5 if that zero is sharp. The strongest peak of energy loss can lie far higher. Over 8 eV ε₁ often grazes zero, so the plasmon can be many eV wide, and another zero could have counted. Its energy hasn't been tested against measurement.", "The remaining notes are on the crystal's structure and ground state.", "r²SCAN puts grey tin, the reference for Sn, about 0.1 eV per atom too far below white tin, the metal (against the real difference in Mehl et al., arXiv:2010.07168). So a metal's formation energy can be about 0.1 eV too high for each Sn atom, as our fit to measured intermetallics also finds, with a wide scatter. That changes its energy above the hull only where elemental Sn is a competing phase."], "values": {"unscreened_plasma_energy_of_free_electrons_eV": 6.19, "least_unscreened_plasma_energy_over_polarisations_eV": 5.9, "polarisation_of_plasmon_and_onset": "none, as they are those of the mean ε", "lowest_plasmon_eV": 13.34, "interband_onset_eV": null, "reflectance_percent": {"450 nm": 75, "550 nm": 77, "633 nm": 78, "650 nm": 78}, "permittivity_at_633_nm": {"ε1": -29, "ε2": 29}, "dip_in_reflectance": {"wavelength_nm": 430, "reflectance_percent": 74}, "interband_ε2": {"0.5 eV": 139, "0.75 eV": 105, "1 eV": 81, "1.25 eV": 68, "1.5 eV": 48, "2 eV": 28, "3 eV": 13, "5 eV": 3.2}, "plasmonic_quality_−ε1/ε2_at_633_nm": 0.99, "colour_CIELAB": {"L*": 90, "a*": 0, "b*": 2, "C*": 2}, "sunlight_absorbed_by_an_opaque_piece_percent": 21, "daylight_through_a_10_nm_film_percent": 13, "width_of_hyperbolic_range_eV": 0.0, "absorption_of_a_small_sphere_in_water_um2_per_um3": {"400 to 700 nm": 8.3, "700 to 1350 nm": 2.0}, "mean_interband_ε2_from_800_to_2500_nm": 85}, "structure": {"cell": {"a": 8.215, "b": 13.801, "c": 3.91}, "sites": [["Zn", "4i", 0, 0.1524, 0], ["Ga", "4g", 0.1947, 0, 0], ["Ga", "4j", 0, 0.2773, 0.5], ["Ga", "8q", 0.2235, 0.1361, 0.5], ["Sn", "2c", 0.5, 0, 0.5]], "relaxed_in": "r²SCAN", "starting_structure": "a calculated one from the Alexandria database"}, "ground_state": {"method": "r²SCAN", "program": "dft", "energy_above_hull_meV_per_atom": 124, "magnetic_order": "none"}, "notes_on_the_results": {"notes": ["The free electrons' plasma energy is 6.19 eV (6.1 along a, 5.9 along b and 6.5 along c). With the transitions between bands, the lowest plasmon lies at 13.34 eV, where the mean ε₁ rises through zero and ε₂, with the free electrons' part, is 0.21.", "The mean ε₂ of the transitions between bands is already over 1 at 0.3 eV, the lowest energy that is looked at, so no onset is given. A clear window, in which it stays under 1 just above the plasmon, is looked for only where the plasmon lies under 5 eV.", "At 633 nm, by axis, ε is −31 + 37i along a, −40 + 29i along b and −16 + 21i along c. Depending on the polarisation, it reflects 79% along a, 84% along b and 72% along c, a contrast of 12 points.", "The absorption of a small sphere of it in water has no strong, clear peak between 0.5 and 5 eV, but rises to 63 μm² per μm³ by 5 eV. The sphere's plasmon needs ε₁ near −3.5 and a small ε₂.", "The remaining notes are on the crystal's structure and ground state.", "The crystal's relaxation began in space group C2/m with 11 atoms in the primitive cell, and ended within 0.03 Å of the higher symmetry of space group Cmmm."]}, "run_times": {"this_property": ["r²SCAN single point with independent-particle optics (11 atoms, 288 k-points, 144-point k-mesh for the optics, 138 bands, k·p interpolation between the k-points): 53 s on 16 vCPUs (Intel Xeon)."]}}